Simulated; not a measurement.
{"formula": "FeRhPd2Pt2", "space_group": "Pmc2_1", "property": "magnetic ground state among collinear orders", "method": {"name": "r²SCAN", "program": "dft", "known_error": "On metals of V to Ni other than oxides and halides in our tests, it told rightly whether a magnet has a net moment or is an antiferromagnet in 82 of 96, made strong magnets' net moments 14% too large on average, and gave moments to 13 of 22 that have no magnetic order. Its competing phases and elements may have used any of our builds. Put on one zero, their energies agreed within 0.13 meV per atom in nine of ten, but about one magnetic run in fifty ended in another state."}, "notes": ["The moments are spins alone, and a site's is that within a sphere whose radius is about 0.4 of its atom's shortest bond.", "A label such as Pd1 counts that element's sites, in the structure's order.", "The values with spin–orbit coupling rest on a further run, with no atom moved and the spins started along c. All the others leave it out.", "Moments that are too large can reverse the polarisation's sign, as they do in iron.", "r²SCAN puts the magnetic metals Cr, Fe and Co too low in energy beside many of their compounds, so one that has been made can seem unstable, most of all where that element is among its competing phases.", "In our tests r²SCAN made most magnetic metals' net moments too large, a few by over half. A weak moment can be several times too large, and even a large one may not be real."], "caution": "Some of these results are doubtful; see the notes after them.", "values": {"magnetic_order": "ferromagnetic", "kind_of_order_is_decided_in_this_method": true, "net_moment_μB_per_formula_unit": 4.94, "magnetisation_T": 0.66, "site_moments_μB": {"Fe": 3.52, "Rh": 0.57, "Pd1": 0.19, "Pd2": 0.27, "Pt1": 0.28, "Pt2": 0.29}, "spin_polarisation_at_fermi_level_percent": -1, "with_spin_orbit": {"sizes_of_spin_moments_μB": {"Fe": 3.5, "Rh": 0.53, "Pd": 0.22, "Pt": 0.26}, "net_spin_moment_μB_per_formula_unit": 4.82}, "without_it_on_the_same_k_points": {"sizes_of_spin_moments_μB": {"Fe": 3.52, "Rh": 0.54, "Pd": 0.22, "Pt": 0.27}, "net_spin_moment_μB_per_formula_unit": 4.88}, "list_of_orders": [{"order": "parallel spins", "energy_meV_per_magnetic_atom": 0}, {"order": "spins opposed in none of the Fe–Fe pairs at 3.85 Å, all at 6.19 Å and none at 6.69 Å", "energy_meV_per_magnetic_atom": 8.3}, {"order": "spins opposed in 1/4 of the Fe–Fe pairs at 3.85 Å, half at 6.19 Å and all at 6.69 Å", "energy_meV_per_magnetic_atom": 28}, {"order": "spins opposed in half of the Fe–Fe pairs at 3.85 Å, all at 6.19 Å and none at 6.69 Å", "energy_meV_per_magnetic_atom": 29}, {"order": "spins opposed in all of the Fe–Fe pairs at 3.85 Å, none at 6.19 Å and all at 6.69 Å", "energy_meV_per_magnetic_atom": 144}]}, "structure": {"cell": {"a": 3.842, "b": 8.26, "c": 5.475}, "sites": [["Fe", "2a", 0, 0.1643, 0], ["Rh", "2b", 0.5, -0.0001, 0.2489], ["Pd", "2a", 0, 0.495, 0.9997], ["Pd", "2b", 0.5, 0.3279, 0.7513], ["Pt", "2a", 0, 0.1571, 0.4994], ["Pt", "2b", 0.5, 0.3249, 0.245]], "relaxed_in": "r²SCAN", "starting_structure": "a calculated one from the Alexandria database"}, "ground_state": {"method": "r²SCAN", "program": "dft", "energy_above_hull_meV_per_atom": 11}, "notes_on_the_results": {"notes": ["By their coarse meshes of k-points, the list's energies can be several meV off.", "The polarisation is averaged over about 0.1 eV, and is negative since it favours the minority spin.", "This is the lowest state found from 12 collinear starts. The list's distances and energies, per Fe, are from rougher runs with fewer k-points, on the structure relaxed from parallel spins. With the two compared states relaxed and with the full k-points, the best other state lies 10.4 meV per Fe higher. The list leaves out further states, from +47 up."]}}